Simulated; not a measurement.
{"formula": "Th(HSO4)2(SO4)", "space_group": "P-1", "property": "effective masses", "method": {"name": "r²SCAN without spin–orbit coupling or phonons, as the bare bands' conductivity masses, averaged over each edge's carriers at 300 K", "program": "The DFT code and BoltzTraP2 26.3.1"}, "notes": ["A carrier's mass is the harmonic mean over directions.", "The distance to the next band is the least at one k-point, among the states within 0.1 eV of the edge.", "A density-of-states mass gives the effective density of states at 300 K, and can lie under the conductivity mass where a band isn't parabolic.", "Values are capped at 50 mₑ. A heavier mass is only rough, and the interpolation's noise can make it far too light.", "In reality an actinide's 5f bands are much changed by spin–orbit coupling and by correlation, which are left out, so the figures for any edge that is made of them are only a rough guide.", "Coordinates of k are in the reciprocal axes of the conventional cell.", "The remaining notes are on the crystal's structure and ground state.", "The gap in r²SCAN is typically 20 to 30% too narrow, by our tests.", "With spin–orbit coupling a gap in r²SCAN is usually too narrow, so it needn't be nearer the real one than the gap without."], "caution": "Some of these results are doubtful; see the notes after them.", "values": {"electron_mass_mₑ": "over 50", "electron_masses_by_direction_mₑ": {"at 28° from [11−1]": 46, "at 20° from [1−11]": "over 50", "at 13° from c": "over 50"}, "electron_density_of_states_mass_mₑ": 25, "effective_density_of_conduction_states_at_300_K_per_cm3": 3.2e+21, "conduction_bottom_at": "zone-boundary point k = (0, 0.5, 0)", "distance_to_the_next_conduction_band_eV": 0.0, "hole_mass_mₑ": 20, "hole_masses_by_direction_mₑ": {"at 2° from [1−11]": 8.9, "at 11° from [110]": 35, "at 15° from [10−1]": "over 50"}, "hole_density_of_states_mass_mₑ": 15, "effective_density_of_valence_states_at_300_K_per_cm3": 1.5e+21, "valence_top_at": "Γ", "distance_to_the_next_valence_band_eV": 0.0}, "structure": {"cell": {"a": 5.785, "b": 9.04, "c": 9.58, "alpha": 65.08, "beta": 87.75, "gamma": 88.82}, "sites": [["Th", "2i", 0.2461, 0.3244, 0.3239], ["H", "2i", 0.1313, 0.7747, 0.0935], ["H", "2i", 0.4503, 0.1785, 0.7717], ["S", "2i", 0.2501, 0.398, 0.6881], ["S", "2i", 0.2546, 0.6951, 0.925], ["S", "2i", 0.2632, 0.8765, 0.4084], ["O", "2i", 0.0168, 0.4292, 0.7357], ["O", "2i", 0.0593, 0.7109, 0.8282], ["O", "2i", 0.0722, 0.7675, 0.4995], ["O", "2i", 0.1974, 0.0448, 0.379], ["O", "2i", 0.2205, 0.8207, 0.9958], ["O", "2i", 0.286, 0.2155, 0.7887], ["O", "2i", 0.2698, 0.5329, 0.049], ["O", "2i", 0.2691, 0.4294, 0.5261], ["O", "2i", 0.3054, 0.8594, 0.2646], ["O", "2i", 0.4242, 0.4888, 0.7267], ["O", "2i", 0.4682, 0.7499, 0.8328], ["O", "2i", 0.4748, 0.8301, 0.5003]], "relaxed_in": "r²SCAN", "starting_structure": "a calculated one from the Materials Project"}, "ground_state": {"method": "r²SCAN", "program": "dft", "energy_above_hull_meV_per_atom": 0, "magnetic_order": "none"}, "notes_on_the_results": {"notes": ["Electrons, whose edge lies at the zone-boundary point k = (0, 0.5, 0): 45.5 mₑ at 28° from [11−1], 52 at 20° from [1−11] and 84 at 13° from c, with a harmonic mean of 56. Their density-of-states mass, with all bands and valleys, is 25.1 mₑ. At the edge's own wavevector, the next band lies 0.05 eV higher. Among the states within 0.1 eV of the edge, that vertical distance falls to zero.", "Holes, whose edge lies at Γ: 8.86 mₑ at 2° from [1−11], 35.0 at 11° from [110] and 140 at 15° from [10−1], with a harmonic mean of 20.2. Their density-of-states mass, with all bands and valleys, is 15.4 mₑ. At the edge's own wavevector, the next band lies 0.07 eV lower. Among the states within 0.1 eV of the edge, that vertical distance falls to zero."], "on_the_method": {"known_error": "We have no test on bands as narrow as its electrons' and holes', whose masses depend strongly on the functional, and whose real carriers often hop as small polarons."}}, "run_times": {"this_property": ["r²SCAN single point with band energies, 5 runs (36 atoms, 24 k-points): from 14 s (bands at 1 k-point) to 70 s (bands at 320 k-points) on 16 vCPUs (AMD EPYC), summing to 3.3 min.", "BoltzTraP2, band interpolation and Boltzmann transport (36 atoms, 21 bands, 300 irreducible k-points): 10 s on 4 vCPUs (AMD EPYC).", "Together these used 53 vCPU-minutes."]}}